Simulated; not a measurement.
{"series": "Wurtzites with 1 Mg on cation sites and 1 O on anion sites, in a cell of 48 formula units, stress-free", "what_changes": "the host", "about": "These values are gathered from the members' own records, and the series may have further members that aren't given here. A pair of members is compared in the methods that have both. The methods disagree on it if two put it in opposite orders, each by more than any stated margin, and it's otherwise too close to tell if one is within that margin. Signs are counted likewise. A percentage is null where the mean size is within the margin. Agreement between methods doesn't show that they're right.", "quantities": [{"quantity": "the rock salt phase's energy over the wurtzite phase's, in meV per formula unit", "methods_and_checks": ["DFT, from structures that the learned potential PET-MAD proposed. Each semilocal functional has its own relaxations, and any other method is a single point on those of r²SCAN+rVV10. Rock salt's cations are always quasi-random. The nearest checks against measurements follow, for r²SCAN+rVV10. The dopant's share past which rock salt is lower than wurtzite, against where it first appears in films: 33% off on 4 values (mark 25%). This missed our marks. It's 49% against 35 to 40% in AlScN, 37% against 58% in ZnMgO, and 19% against 30% in AlCrN."], "members": [{"member": "AlN", "r²SCAN+rVV10": 288.7, "r²SCAN": 330.0, "PBEsol": 199.3, "LDA": 183.8, "HSE06": 280.1}, {"member": "GaN", "r²SCAN+rVV10": 851.6, "r²SCAN": 906.9, "PBEsol": 822.0, "LDA": 840.1, "HSE06": 916.1}, {"member": "Al0.75Sc0.25N", "r²SCAN+rVV10": 148.1, "r²SCAN": 192.5, "PBEsol": 67.9, "LDA": 46.0, "HSE06": 152.7}, {"member": "Al0.67Sc0.33N", "r²SCAN+rVV10": 94.0, "r²SCAN": 139.1, "PBEsol": 22.2, "LDA": -1.4, "HSE06": 103.1}], "agreement": {"margin": 2.0, "all methods": {"on_each_member's_sign": {"agree": 3, "disagree": 0, "too_close_to_tell": 1}, "on_each_pair's_order": {"agree": 6, "disagree": 0}}, "r²SCAN against r²SCAN+rVV10": {"on_each_member's_sign": {"agree": 4, "disagree": 0}, "on_each_pair's_order": {"agree": 6, "disagree": 0}, "mean_difference": 46.5, "mean_absolute_difference_as_percent_of_the_mean_size": 13.5, "mean_absolute_difference_in_changes_between_members_as_percent_of_their_mean_size": 1.8}, "PBEsol against r²SCAN+rVV10": {"on_each_member's_sign": {"agree": 4, "disagree": 0}, "on_each_pair's_order": {"agree": 6, "disagree": 0}, "mean_difference": -67.8, "mean_absolute_difference_as_percent_of_the_mean_size": 19.6, "mean_absolute_difference_in_changes_between_members_as_percent_of_their_mean_size": 7.8}, "LDA against r²SCAN+rVV10": {"on_each_member's_sign": {"agree": 3, "disagree": 0, "too_close_to_tell": 1}, "on_each_pair's_order": {"agree": 6, "disagree": 0}, "mean_difference": -78.5, "mean_absolute_difference_as_percent_of_the_mean_size": 22.7, "mean_absolute_difference_in_changes_between_members_as_percent_of_their_mean_size": 11.9}, "HSE06 against r²SCAN+rVV10": {"on_each_member's_sign": {"agree": 4, "disagree": 0}, "on_each_pair's_order": {"agree": 6, "disagree": 0}, "mean_difference": 17.4, "mean_absolute_difference_as_percent_of_the_mean_size": 6.3, "mean_absolute_difference_in_changes_between_members_as_percent_of_their_mean_size": 9.3}}}, {"quantity": "the wurtzite phase's gap, in eV", "methods_and_checks": ["DFT, from structures that the learned potential PET-MAD proposed. Each semilocal functional has its own relaxations, and any other method is a single point on those of r²SCAN+rVV10. The gap counts a defect's level. The nearest checks against measurements follow. The HSE06 gap, against AlScN, AlBN, AlYN and ZnMgO films: 12% off on 13 values (mark 10%); the changes are 39% off; 7 of 8 go the right way. This missed our marks."], "members": [{"member": "AlN", "r²SCAN+rVV10": 4.71, "r²SCAN": 4.72, "PBEsol": 3.94, "LDA": 4.23, "HSE06": 5.46}, {"member": "GaN", "r²SCAN+rVV10": 2.33, "r²SCAN": 2.33, "PBEsol": 1.85, "LDA": 2.08, "HSE06": 3.23}, {"member": "Al0.75Sc0.25N", "r²SCAN+rVV10": 3.76, "r²SCAN": 3.79, "PBEsol": 3.29, "LDA": 3.25, "HSE06": 4.68}, {"member": "Al0.67Sc0.33N", "r²SCAN+rVV10": 3.76, "r²SCAN": 3.81, "PBEsol": 3.26, "LDA": 3.19, "HSE06": 4.63}], "agreement": {"margin": 0.03, "all methods": {"on_each_member's_sign": {"agree": 4, "disagree": 0}, "on_each_pair's_order": {"agree": 5, "disagree": 0, "too_close_to_tell": 1}}, "r²SCAN against r²SCAN+rVV10": {"on_each_member's_sign": {"agree": 4, "disagree": 0}, "on_each_pair's_order": {"agree": 5, "disagree": 0, "too_close_to_tell": 1}, "mean_difference": 0.0225, "mean_absolute_difference_as_percent_of_the_mean_size": 0.6, "mean_absolute_difference_in_changes_between_members_as_percent_of_their_mean_size": 2.4}, "PBEsol against r²SCAN+rVV10": {"on_each_member's_sign": {"agree": 4, "disagree": 0}, "on_each_pair's_order": {"agree": 5, "disagree": 0, "too_close_to_tell": 1}, "mean_difference": -0.555, "mean_absolute_difference_as_percent_of_the_mean_size": 15.2, "mean_absolute_difference_in_changes_between_members_as_percent_of_their_mean_size": 12.9}, "LDA against r²SCAN+rVV10": {"on_each_member's_sign": {"agree": 4, "disagree": 0}, "on_each_pair's_order": {"agree": 5, "disagree": 0, "too_close_to_tell": 1}, "mean_difference": -0.452, "mean_absolute_difference_as_percent_of_the_mean_size": 12.4, "mean_absolute_difference_in_changes_between_members_as_percent_of_their_mean_size": 13.9}, "HSE06 against r²SCAN+rVV10": {"on_each_member's_sign": {"agree": 4, "disagree": 0}, "on_each_pair's_order": {"agree": 5, "disagree": 0, "too_close_to_tell": 1}, "mean_difference": 0.86, "mean_absolute_difference_as_percent_of_the_mean_size": 23.6, "mean_absolute_difference_in_changes_between_members_as_percent_of_their_mean_size": 7.6}}}, {"quantity": "the barrier to uniform reversal by the layered hexagonal structure, in meV per formula unit", "methods_and_checks": ["DFT, from structures that the learned potential PET-MAD proposed. Each semilocal functional has its own relaxations, and any other method is a single point on those of r²SCAN+rVV10. A barrier is its top over the starting state, so it leaves out the larger climb from any lower structure on the way. Barriers have no measured values. The nearest checks against measurements follow, for r²SCAN+rVV10. The steepest slope of a uniform reversal's energy against its polarisation, in stress-free cells, against alloy films' coercive fields: 4.0 times as large on 9 values (mark 50%). This missed our marks. In clamped AlScN it's 6 times. Films switch by nuclei and moving walls. That slope's relative changes, against those of coercive fields: the changes are 39% off; 12 of 14 go the right way. This met our marks."], "members": [{"member": "AlN", "r²SCAN+rVV10": 213.7, "r²SCAN": 222.3, "PBEsol": 183.2, "LDA": 182.1, "HSE06": 211.6}, {"member": "GaN", "r²SCAN+rVV10": 467.9, "r²SCAN": 473.6, "PBEsol": 447.0, "LDA": 464.7, "HSE06": 468.5}, {"member": "Al0.75Sc0.25N", "r²SCAN+rVV10": 120.1, "r²SCAN": 129.2, "PBEsol": 88.7, "LDA": 83.2, "HSE06": 118.7}, {"member": "Al0.67Sc0.33N", "r²SCAN+rVV10": 77.7, "r²SCAN": 86.8, "PBEsol": 50.5, "LDA": 43.9, "HSE06": 76.9}], "agreement": {"margin": 2.0, "all methods": {"on_each_member's_sign": {"agree": 4, "disagree": 0}, "on_each_pair's_order": {"agree": 6, "disagree": 0}}, "r²SCAN against r²SCAN+rVV10": {"on_each_member's_sign": {"agree": 4, "disagree": 0}, "on_each_pair's_order": {"agree": 6, "disagree": 0}, "mean_difference": 8.13, "mean_absolute_difference_as_percent_of_the_mean_size": 3.7, "mean_absolute_difference_in_changes_between_members_as_percent_of_their_mean_size": 0.8}, "PBEsol against r²SCAN+rVV10": {"on_each_member's_sign": {"agree": 4, "disagree": 0}, "on_each_pair's_order": {"agree": 6, "disagree": 0}, "mean_difference": -27.5, "mean_absolute_difference_as_percent_of_the_mean_size": 12.5, "mean_absolute_difference_in_changes_between_members_as_percent_of_their_mean_size": 2.8}, "LDA against r²SCAN+rVV10": {"on_each_member's_sign": {"agree": 4, "disagree": 0}, "on_each_pair's_order": {"agree": 6, "disagree": 0}, "mean_difference": -26.4, "mean_absolute_difference_as_percent_of_the_mean_size": 12.0, "mean_absolute_difference_in_changes_between_members_as_percent_of_their_mean_size": 8.2}, "HSE06 against r²SCAN+rVV10": {"on_each_member's_sign": {"agree": 4, "disagree": 0}, "on_each_pair's_order": {"agree": 6, "disagree": 0}, "mean_difference": -0.925, "mean_absolute_difference_as_percent_of_the_mean_size": 0.6, "mean_absolute_difference_in_changes_between_members_as_percent_of_their_mean_size": 0.7}}}, {"quantity": "the barrier on the lowest free path found, in meV per formula unit", "methods_and_checks": ["DFT, from structures that the learned potential PET-MAD proposed. Each semilocal functional has its own relaxations, and any other method is a single point on those of r²SCAN+rVV10. A barrier is its top over the starting state, so it leaves out the larger climb from any lower structure on the way. On a free path the rows of atoms needn't reverse in step, so its barrier depends on the cell's size. The main method is r²SCAN+rVV10. The other methods have only the saddle that is highest in the main one. Barriers have no measured values. The nearest checks against measurements follow, for r²SCAN+rVV10. The steepest slope of a uniform reversal's energy against its polarisation, in stress-free cells, against alloy films' coercive fields: 4.0 times as large on 9 values (mark 50%). This missed our marks. In clamped AlScN it's 6 times. Films switch by nuclei and moving walls. That slope's relative changes, against those of coercive fields: the changes are 39% off; 12 of 14 go the right way. This met our marks."], "members": [{"member": "AlN", "r²SCAN+rVV10": 88.8, "r²SCAN": 85.2, "PBEsol": 86.9, "LDA": 90.1, "HSE06": 85.9}, {"member": "GaN", "r²SCAN+rVV10": 117.1, "r²SCAN": 111.2, "PBEsol": 110.0, "LDA": 117.3, "HSE06": 107.7}, {"member": "Al0.75Sc0.25N", "r²SCAN+rVV10": 75.6, "r²SCAN": 73.9, "PBEsol": 71.5, "LDA": 73.1, "HSE06": 73.1}, {"member": "Al0.67Sc0.33N", "note": "Its own record lists a doubt. In LDA no saddle was found near the free path's top, so it has no value there.", "r²SCAN+rVV10": 66.7, "HSE06": 62.3}]}, {"quantity": "the polarisation that reverses by the layered hexagonal structure, in μC/cm²", "methods_and_checks": ["DFT, from structures that the learned potential PET-MAD proposed. Each semilocal functional has its own relaxations, and any other method is a single point on those of r²SCAN+rVV10. The nearest checks against measurements follow, for r²SCAN+rVV10. The polarisation, against the remanent one of AlScN, AlBN, AlYN, AlGdN, GaScN and ZnMgO films: 7% off on 15 values (mark 10%); the changes are 37% off; 6 of 6 go the right way. This met our marks."], "members": [{"member": "AlN", "r²SCAN+rVV10": 133.3, "r²SCAN": 133.1, "PBEsol": 132.1, "LDA": 134.3}, {"member": "GaN", "r²SCAN+rVV10": 132.5, "r²SCAN": 131.9, "PBEsol": 132.1, "LDA": 134.9}, {"member": "Al0.75Sc0.25N", "r²SCAN+rVV10": 116.3, "r²SCAN": 116.6, "PBEsol": 114.9, "LDA": 115.9}, {"member": "Al0.67Sc0.33N", "r²SCAN+rVV10": 108.3, "r²SCAN": 109.3, "PBEsol": 106.1, "LDA": 106.0}], "agreement": {"margin": 0.3, "all methods": {"on_each_member's_sign": {"agree": 4, "disagree": 0}, "on_each_pair's_order": {"agree": 5, "disagree": 1}}, "r²SCAN against r²SCAN+rVV10": {"on_each_member's_sign": {"agree": 4, "disagree": 0}, "on_each_pair's_order": {"agree": 6, "disagree": 0}, "mean_difference": 0.125, "mean_absolute_difference_as_percent_of_the_mean_size": 0.4, "mean_absolute_difference_in_changes_between_members_as_percent_of_their_mean_size": 5.8}, "PBEsol against r²SCAN+rVV10": {"on_each_member's_sign": {"agree": 4, "disagree": 0}, "on_each_pair's_order": {"agree": 5, "disagree": 0, "too_close_to_tell": 1}, "mean_difference": -1.3, "mean_absolute_difference_as_percent_of_the_mean_size": 1.1, "mean_absolute_difference_in_changes_between_members_as_percent_of_their_mean_size": 6.1}, "LDA against r²SCAN+rVV10": {"on_each_member's_sign": {"agree": 4, "disagree": 0}, "on_each_pair's_order": {"agree": 5, "disagree": 1}, "mean_difference": 0.175, "mean_absolute_difference_as_percent_of_the_mean_size": 1.2, "mean_absolute_difference_in_changes_between_members_as_percent_of_their_mean_size": 17.0}}}]}